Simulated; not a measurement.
{"fragment": "cyclo[CH2CH2CH2CH2CH2CH2CHCH]", "formula": "C8H14", "face": "Ir(100)", "about": "Part of a network of reactions for the thermal atomic layer deposition of Ir on itself. The slab was cut from the crystal at rev-vdW-DF2's lattice (a = 3.859 Å), and is 7.7 Å thick, with its lowest 60% of atoms held. In rev-vdW-DF2 its surface energy is 22% above that of the lowest face that was tried, (111). In rev-vdW-DF2's tests of this slab with Cl, CO and an adatom, a finer k-mesh than the energies' moved an energy of adsorption by up to 0.009 eV (0.5%), a wider cell (where the site was the same) by 0.02 eV (0.9%), and more held layers by 0.06 eV (3.3%), where the percentages are of those energies' mean size. This face is as it was cut. A real clean Ir(100) takes on a denser, nearly hexagonal top layer, which many adsorbates undo, and which wasn't calculated.", "method": "Plane-wave PAW DFT. rev-vdW-DF2 made the structures and vibrations, from starts that learned potentials proposed, and r²SCAN+rVV10, optB88-vdW and RPBE are single points on those structures. optB88-vdW is close kin to rev-vdW-DF2, so their agreement shows little, and RPBE has no dispersion, so it binds large fragments too weakly. A star marks what is adsorbed. Each fragment is alone in its cell on a clean face, where a film that grows is crowded and rough. Energies are electronic, with no zero-point energy unless they say so. The slab is Ir80, with its lowest 48 atoms held, in a cell of 1.19 nm² by 27.5 Å, with a dipole correction. Its k-mesh is 2×2 shifted for structures and 3×3 shifted for energies, which are extrapolated from a Gaussian smearing of 0.2 eV. Each energy had a search for lower electronic states. rev-vdW-DF2's also tested for a magnet, and the other methods have spin only where it found one. Free molecules and solids were relaxed in rev-vdW-DF2 too, in cells and meshes of their own, and each method has one cutoff for them and the slab. Atoms count as bonded within 1.22 times the sum of their covalent radii plus 0.1 Å, and hollows of different stacking aren't told apart. Wavenumbers are with the slab held still, so by the reduced mass the stretch of a bond to one of its atoms is too low, by up to about half where that atom is much the lighter.", "search": "The learned potential PET-MAD relaxed 112 starts, which were made by docking it at random sites. It then tried 96 changes to the lowest. Another learned potential relaxed 144 more starts. DFT relaxed 4 of the proposed structures.", "known_errors": ["Against 9 binding energies of H, O and small molecules on Ru, Rh and Ir, derived from measurements, the mean absolute error was 0.33 eV (29% of the mean size) in rev-vdW-DF2, 0.49 (43%) in r²SCAN+rVV10, 0.33 (29%) in optB88-vdW and 0.29 (25%) in RPBE. In rev-vdW-DF2, all of them were too strong. RPBE's error is mostly that of NH₃ and two alkanes, which it binds too weakly or not at all. In rev-vdW-DF2, 7 differences between them of over 0.2 eV (0.61 on average) were 25% off, and 100% had the right sign. So rev-vdW-DF2 missed our pass mark (0.2 eV and 25%, with differences under 50% off and 85% right in sign). Trends between faces are barely tested. No measured case had a halogen, a precursor or a large ligand, or was on Mo or a compound.", "A random 75 early fragments were searched again, about three times as hard and from another seed. In rev-vdW-DF2 that found a state over 0.1 eV lower (3% of a mean formation energy) in 6 of them, by at most 0.8 eV. The larger ones among them had had about 50 to 65 starts on PET-MAD, where later ones have 112."], "first_starts_that_became_something_else_on_PET-MAD": {"cyclo[CCH2CH2CH2CH2CH2CH2CH]* + H*": 3, "cyclo[CH2CH2CH2CH2CH2CHCHCH]* + H*": 2}, "adsorption_energy_eV": {"reaction": "cyclo[CH2CH2CH2CH2CH2CH2CHCH](g) → cyclo[CH2CH2CH2CH2CH2CH2CHCH]*", "rev-vdW-DF2": -2.04, "r²SCAN+rVV10": -2.38, "optB88-vdW": -2.03, "RPBE": -0.61, "range": "1.77 eV, 100% of their mean size (0.35 eV without RPBE)", "signs": "agree"}, "formation_energy_eV": {"reaction": "8 CH4(g) → cyclo[CH2CH2CH2CH2CH2CH2CHCH]* + 9 H2(g)", "rev-vdW-DF2": 4.82, "r²SCAN+rVV10": 5.35, "optB88-vdW": 4.79, "RPBE": 7.46, "range": "2.67 eV, 48% of their mean size (0.56 eV without RPBE)", "signs": "agree"}, "desorption": {"about": "Whole, by detailed balance with an ideal gas, assuming that every collision sticks with no barrier, on 15 sites a nm². It may react sooner. The adsorbate's atoms vibrate harmonically on a rigid slab, with imaginary modes and those under 50 cm⁻¹ raised to that, which understates the entropy of what is loosely bound.", "°C": [200, 300, 400], "rev-vdW-DF2_zero_point_change_on_adsorbing_eV": -0.02, "free_energy_of_adsorption_at_10_Pa_eV": {"rev-vdW-DF2": [-0.68, -0.39, -0.11], "r²SCAN+rVV10": [-1.02, -0.73, -0.45], "optB88-vdW": [-0.67, -0.38, -0.1], "RPBE": [0.76, 1.04, 1.33]}, "log10_rate_constant_per_s": {"rev-vdW-DF2": [-3.3, 0.4, 3.0], "r²SCAN+rVV10": [-6.9, -2.6, 0.5], "optB88-vdW": [-3.2, 0.5, 3.1], "RPBE": [12.0, 13.0, 13.7], "range": [18.9, 15.6, 13.2], "range_without_RPBE": [3.7, 3.1, 2.6]}}, "in_rev-vdW-DF2": {"bonded": "C to 1 Ir (×2)", "bonds_to_the_slab_Å": {"C1–Ir(s)": [2.15], "C3–Ir(s)": [2.15]}, "own_bonds_Å": {"C1–C3": 1.5, "C3–C5": 1.52, "C5–C8": 1.55, "C8–C11": 1.54, "C11–C14": 1.54, "C14–C17": 1.53, "C1–C20": 1.52, "C17–C20": 1.54}, "bader_charge_e": -0.02, "bader_charges_e": {"C1": -0.1, "C3": -0.1, "C5": 0.04, "C8": 0.04, "C11": 0.04, "C14": 0.05, "C17": 0.05, "C20": 0.03}, "work_function_eV": {"clean": 5.81, "with_it": 4.9}, "d_band_centre_of_the_bonded_atoms_when_clean_eV": -2.02, "largest_move_of_a_slab_atom_Å": 0.06, "wavenumbers_cm-1": "27 58 61 114 162 167 182 250 259 311 358 362 466 501 542 636 720 762 792 811 827 877 907 939 961 962 992 1003 1047 1071 1078 1096 1117 1163 1193 1208 1212 1253 1269 1276 1291 1310 1315 1325 1341 1345 1361 1406 1425 1429 1441 1449 2578 2837 2905 2912 2923 2931 2936 2943 2946 2952 2953 2963 2969 2973", "poses_and_their_eV_above_it_on_the_structures_mesh": [["C to 1 Ir (×2)", 0.0], ["C to 1 Ir (×2)", 0.03], ["C to 1 Ir (×2)", 0.09], ["C to 2 Ir (×2); H to 1 Ir (×2)", 0.13]], "structure_Å": "C1 0.00 0.00 2.11; H2 0.38 -0.99 2.42; C3 -1.50 0.04 2.12; H4 -1.87 1.04 2.38; C5 -2.19 -1.03 2.95; H6 -3.27 -1.02 2.75; H7 -1.82 -2.03 2.64; C8 -1.97 -0.88 4.48; H9 -2.60 -1.65 4.95; H10 -2.40 0.09 4.81; C11 -0.52 -1.02 4.98; H12 -0.53 -1.59 5.92; H13 0.04 -1.66 4.28; C14 0.24 0.28 5.26; H15 1.31 0.04 5.42; H16 -0.12 0.69 6.22; C17 0.13 1.42 4.24; H18 -0.92 1.74 4.15; H19 0.67 2.30 4.64; C20 0.70 1.14 2.84; H21 1.78 0.95 2.88; H22 0.58 2.09 2.24; Ir(s) 0.61 -0.06 0.04; Ir(s) -2.08 -0.06 0.05"}, "run_times": ["a search for a fragment's poses with the learned potential PET-MAD (102 atoms): 617 s on 16 vCPUs (AMD EPYC).", "relaxations with a learned potential, and not DFT (102 atoms): 26 s on one shared H100.", "rev-vdW-DF2 relaxation of a slab, 5 runs (80 to 102 atoms): 58 to 1,064 s each on 16 vCPUs (AMD EPYC, Intel Xeon).", "rev-vdW-DF2 single point on a slab, with a search for lower electronic states, 3 runs (80 to 102 atoms): 70 to 650 s each on 16 vCPUs (AMD EPYC, Intel Xeon).", "r²SCAN+rVV10 single point on a slab, with a search for lower electronic states, 2 runs (80 to 102 atoms): 261 to 297 s each on 16 vCPUs (AMD EPYC).", "optB88-vdW single point on a slab, with a search for lower electronic states, 2 runs (80 to 102 atoms): 65 to 249 s each on 16 vCPUs (AMD EPYC, Intel Xeon).", "RPBE single point on a slab, with a search for lower electronic states, 2 runs (80 to 102 atoms): 49 to 61 s each on 16 vCPUs (AMD EPYC).", "rev-vdW-DF2 force constants of an adsorbate by finite differences in the DFT code, 4 runs (102 atoms): 1,424 to 2,508 s each on 16 vCPUs (AMD EPYC, Intel Xeon)."]}